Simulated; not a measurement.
{"formula": "TlCu3S2", "space_group": "C2/m", "property": "infrared spectrum", "method": {"name": "r²SCAN, from the harmonic vibrations at Γ and the Born charges", "program": "dft", "known_error": "In our tests of r²SCAN on 200 measured infrared and Raman lines of 41 crystals, half of the frequencies were within 1.6% and nine in ten within 7%, soft ones worst, but no intensity was compared with a measurement."}, "notes": ["By symmetry, the optical modes are 12Ag + 6Bg, seen in Raman spectra alone; and 5Au + 10Bu, seen in infrared spectra alone.", "Only a few kinds of bond are examined in naming a mode's motion, so it may also stretch others.", "The lines are at their harmonic, transverse frequencies, and a negative one is imaginary. Stability away from Γ wasn't calculated. Intensities are areas, averaged over directions and for a mole of the formula as it's written. A relative one has the largest as 100, and is null where symmetry forbids the line. Brackets give the direction of the field that is absorbed. Only the main shares of the kinetic energy are given.", "The values leave out spin–orbit coupling.", "The remaining notes are on the crystal's structure and ground state.", "r²SCAN puts Cu's and Ag's filled d levels too high, so such a compound's gap is typically 0.6 to 1.1 eV too narrow, and can close.", "With spin–orbit coupling a gap in r²SCAN is usually too narrow, so it needn't be nearer the real one than the gap without."], "caution": "Some of these results are doubtful; see the notes after them.", "structure": {"cell": {"a": 14.425, "b": 3.808, "c": 8.417, "beta": 110.99}, "sites": [["Tl", "4i", 0.1393, 0, 0.0504], ["Cu", "4i", 0.0584, 0, 0.4046], ["Cu", "4i", 0.3131, 0, 0.5769], ["Cu", "4i", 0.4115, 0, 0.3625], ["S", "4i", 0.1865, 0, 0.6678], ["S", "4i", 0.4757, 0, 0.7681]], "relaxed_in": "r²SCAN", "starting_structure": "a calculated one from the Materials Project"}, "values": {"infrared_active_lines": 15, "strongest_line_cm-1": 169, "its_intensity_km_per_mol": 388, "total_intensity_km_per_mol": 1245, "highest_polar_longitudinal_frequency_cm-1": 316, "lines": [{"frequency_cm-1": -19, "symmetry": "Au (∥ b)", "relative_intensity": 10, "raman_active": false, "kinetic_energy": "Cu 78%, S 22%"}, {"frequency_cm-1": 27, "symmetry": "Bg", "relative_intensity": null, "raman_active": true, "kinetic_energy": "Tl 99%"}, {"frequency_cm-1": 31, "symmetry": "Ag", "relative_intensity": null, "raman_active": true, "kinetic_energy": "Tl 99%"}, {"frequency_cm-1": 33, "symmetry": "Bu (⊥ b)", "relative_intensity": 11, "raman_active": false, "kinetic_energy": "Cu 56%, Tl 36%"}, {"frequency_cm-1": 35, "symmetry": "Au (∥ b)", "relative_intensity": 7, "raman_active": false, "kinetic_energy": "Tl 55%, Cu 36%"}, {"frequency_cm-1": 41, "symmetry": "Bu (⊥ b)", "relative_intensity": 10, "raman_active": false, "kinetic_energy": "Cu 64%, Tl 26%"}, {"frequency_cm-1": 48, "symmetry": "Ag", "relative_intensity": null, "raman_active": true, "kinetic_energy": "Tl 88%"}, {"frequency_cm-1": 53, "symmetry": "Bg", "relative_intensity": null, "raman_active": true, "kinetic_energy": "Cu 70%, S 29%"}, {"frequency_cm-1": 60, "symmetry": "Bu (⊥ b)", "relative_intensity": 20, "raman_active": false, "kinetic_energy": "Tl 49%, Cu 40%"}, {"frequency_cm-1": 63, "symmetry": "Ag", "relative_intensity": null, "raman_active": true, "kinetic_energy": "Cu 86%"}, {"frequency_cm-1": 64, "symmetry": "Bg", "relative_intensity": null, "raman_active": true, "kinetic_energy": "Cu 81%, S 18%"}, {"frequency_cm-1": 75, "symmetry": "Ag", "relative_intensity": null, "raman_active": true, "kinetic_energy": "Cu 75%, S 18%"}, {"frequency_cm-1": 91, "symmetry": "Ag", "relative_intensity": null, "raman_active": true, "kinetic_energy": "Cu 79%, S 18%"}, {"frequency_cm-1": 94, "symmetry": "Bu (⊥ b)", "relative_intensity": 6, "raman_active": false, "kinetic_energy": "Cu 90%"}, {"frequency_cm-1": 96, "symmetry": "Au (∥ b)", "relative_intensity": 5, "raman_active": false, "kinetic_energy": "Cu 73%, S 26%"}, {"frequency_cm-1": 101, "symmetry": "Ag", "relative_intensity": null, "raman_active": true, "kinetic_energy": "Cu 83%, S 16%"}, {"frequency_cm-1": 109, "symmetry": "Bg", "relative_intensity": null, "raman_active": true, "kinetic_energy": "Cu 85%"}, {"frequency_cm-1": 109, "symmetry": "Bu (⊥ b)", "relative_intensity": 5, "raman_active": false, "kinetic_energy": "Cu 90%"}, {"frequency_cm-1": 115, "symmetry": "Ag", "relative_intensity": null, "raman_active": true, "kinetic_energy": "Cu 89%"}, {"frequency_cm-1": 132, "symmetry": "Bu (⊥ b)", "relative_intensity": 0, "raman_active": false, "kinetic_energy": "Cu 73%, S 27%"}, {"frequency_cm-1": 143, "symmetry": "Ag", "relative_intensity": null, "raman_active": true, "kinetic_energy": "Cu 91%"}, {"frequency_cm-1": 169, "symmetry": "Au (∥ b)", "relative_intensity": 100, "raman_active": false, "kinetic_energy": "S 63%, Cu 37%", "motion": "stretches Cu–S"}, {"frequency_cm-1": 201, "symmetry": "Bg", "relative_intensity": null, "raman_active": true, "kinetic_energy": "S 69%, Cu 31%", "motion": "stretches Cu–S"}, {"frequency_cm-1": 212, "symmetry": "Bu (⊥ b)", "relative_intensity": 73, "raman_active": false, "kinetic_energy": "S 59%, Cu 41%", "motion": "stretches Cu–S"}, {"frequency_cm-1": 224, "symmetry": "Bg", "relative_intensity": null, "raman_active": true, "kinetic_energy": "S 69%, Cu 31%", "motion": "stretches Cu–S"}, {"frequency_cm-1": 230, "symmetry": "Ag", "relative_intensity": null, "raman_active": true, "kinetic_energy": "S 61%, Cu 39%", "motion": "stretches Cu–S"}, {"frequency_cm-1": 240, "symmetry": "Au (∥ b)", "relative_intensity": 0, "raman_active": false, "kinetic_energy": "S 66%, Cu 34%", "motion": "stretches Cu–S"}, {"frequency_cm-1": 265, "symmetry": "Bu (⊥ b)", "relative_intensity": 61, "raman_active": false, "kinetic_energy": "S 69%, Cu 31%", "motion": "stretches Cu–S"}, {"frequency_cm-1": 268, "symmetry": "Ag", "relative_intensity": null, "raman_active": true, "kinetic_energy": "S 96%", "motion": "stretches Cu–S"}, {"frequency_cm-1": 273, "symmetry": "Ag", "relative_intensity": null, "raman_active": true, "kinetic_energy": "S 71%, Cu 29%", "motion": "stretches Cu–S"}, {"frequency_cm-1": 275, "symmetry": "Bu (⊥ b)", "relative_intensity": 4, "raman_active": false, "kinetic_energy": "S 79%, Cu 21%", "motion": "stretches Cu–S"}, {"frequency_cm-1": 312, "symmetry": "Bu (⊥ b)", "relative_intensity": 8, "raman_active": false, "kinetic_energy": "S 89%", "motion": "stretches Cu–S"}, {"frequency_cm-1": 328, "symmetry": "Ag", "relative_intensity": null, "raman_active": true, "kinetic_energy": "S 85%, Cu 15%", "motion": "stretches Cu–S"}]}, "ground_state": {"method": "r²SCAN", "program": "dft", "energy_above_hull_meV_per_atom": 9, "magnetic_order": "none"}, "notes_on_the_results": {"notes": ["The Born charges, as means over directions and each element's atoms, are 2.44 for Tl, 0.78 for Cu and −2.39 for S. A line's dipole needn't follow from the mean Born charges, since their principal values run from 1.99 to 3.29 for Tl and from 0.10 to 1.22 for Cu.", "The lowest vibration at Γ, at 19i cm⁻¹, is too near zero to tell whether the crystal would distort.", "The remaining notes are on the crystal's structure and ground state.", "Learned potentials relaxed some other structures of this formula and put them higher, and DFT didn't calculate them, so one may still be lower."]}, "run_times": {"this_property": ["r²SCAN DFPT Γ-point phonons, permittivity and Born charges with their ground state (12 atoms, 200 k-points, further k-points of its own for the field's response): 3.2 min on 16 vCPUs (Intel Xeon).", "r²SCAN DFPT Γ-point phonons with their ground state (12 atoms, 756 k-points): 5.9 min on 16 vCPUs (Intel Xeon).", "Together these used 2.4 vCPU-hours."]}}